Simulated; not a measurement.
{"formula": "Mo3Sb7", "space_group": "Im-3m", "property": "relaxed structure and ground state", "method": {"name": "PBE+D3", "program": "dft", "in_general": "The crystal is relaxed with density functional theory in a plane-wave PAW code, using PBE+D3, with spin. That is PBE, a GGA functional, with the D3(BJ) correction for dispersion forces. DFT starts from a learned potential's guess (PET-MAD or PET-OMat) where that lies near the starting structure, and from the starting structure too where the guess goes far. A few collinear magnetic orders are tried wherever a moment survives, and the relaxation keeps the starting symmetry unless such an order lowers it. All this is at 0 K, for perfectly ordered crystals, without zero-point energy, spin–orbit coupling or a Hubbard U."}, "structure": {"cell": {"a": 9.536}, "sites": [["Mo", "12e", 0.3424, 0, 0], ["Sb", "12d", 0.25, 0, 0.5], ["Sb", "16f", 0.1615, 0.1615, 0.1615]], "relaxed_in": "PBE+D3", "starting_structure": "a calculated one from the Alexandria database", "before_relaxation": {"space_group": "Im-3m", "cell": {"a": 9.648}, "sites": [["Mo", "12e", 0.3409, 0, 0], ["Sb", "12d", 0.25, 0, 0.5], ["Sb", "16f", 0.1603, 0.1603, 0.1603]]}}, "values": {"volume_Å3_per_atom": 21.68, "density_g_per_cm3": 8.73, "formation_energy_eV_per_atom": -0.059, "band_gap_eV": 0.0, "magnetic_order": "none"}, "notes_on_the_results": {"notes": ["Relaxed Mo₃Sb₇: space group Im-3m, 20 atoms in the primitive cell, 21.68 Å³ per atom, 8.73 g/cm³", "Neighbours: Mo has 8 Sb (4 at 2.78 and 4 at 2.82 Å) and 1 Mo at 3.01 Å. Sb1 has 4 Mo at 2.82 Å and 4 Sb at 3.37 Å. Sb2 has 3 Mo at 2.78 Å and 4 Sb (1 at 2.92 and 3 at 3.08 Å).", "Formation energy: −0.059 eV per atom, from bcc Mo (space group Im-3m) and rhombohedral Sb (space group R-3m).", "Magnetism: no moments. No lower state came from starting with parallel or opposed spins.", "Band gap (PBE+D3): none, so it is a metal. The density of states at the Fermi level, averaged over about 0.1 eV, is 0.97 per eV per atom."]}, "run_times": {"this_calculation": ["The learned potential PET-MAD, first guess at the structure, which DFT may not use (20 atoms): 14 s on 4 vCPUs (AMD EPYC).", "PBE+D3 single point, 8 runs (20 atoms): from 8 s (108 k-points, light settings) to 38 s (5×5×5 k-mesh, spin-polarised, light settings) on 4 vCPUs (AMD EPYC), summing to 1.9 min.", "PBE+D3 single point, 4 runs (spin-polarised, light settings): from 11 s (20 atoms, 5×5×5 k-mesh) to 17 s (40 atoms, 54 k-points) on 16 vCPUs (AMD EPYC), summing to 53 s.", "PBE+D3 relaxation (20 atoms, 5×5×5 k-mesh, 5 steps): 6 s on 16 vCPUs (AMD EPYC).", "PBE+D3 single point with band energies (20 atoms, 5×5×5 k-mesh, bands at 29 k-points): 25 s on 4 vCPUs (AMD EPYC).", "s-dftd3, D3 dispersion energies at several volumes (20 atoms): 2 s on 4 vCPUs (AMD EPYC).", "Together these used 26 vCPU-minutes."]}}